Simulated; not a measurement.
{"formula": "Hf2Ti3Ir", "space_group": "P6_3/mmc", "property": "relaxed structure and formation energy", "method": {"name": "r²SCAN", "program": "dft", "known_error": "On alloys and other crystals with few anions or none in our tests, it missed measured formation enthalpies by 0.05 eV per atom and volumes by 1.5% on average. Its competing phases and elements may have used any of our builds. Put on one zero, their energies agreed within 0.13 meV per atom in nine of ten, but about one magnetic run in fifty ended in another state."}, "notes": ["A learned potential took the relaxation's first steps, and DFT finished it. No distortion of lower symmetry was looked for, except any that an order of spins or orbitals brings, so the crystal may be unstable against one.", "The values with spin–orbit coupling rest on a further run, with no atom moved and the spins started along c. All the others leave it out.", "The hull is built from a list of measured and predicted phases of these elements, in the same method. Most of those were relaxed by a learned potential and then loosely by DFT, which in a few left the potential's cell as it was.", "In our tests the cohesive energies of 22 transition metals missed by 0.4 eV per atom on average, and a compound carries its elements' errors in proportion.", "The states at the Fermi level are averaged over about 0.1 eV.", "The formation energy is relative to hcp Hf, ω-Ti (lower in r²SCAN than its usual form) and fcc Ir.", "Our list of phases has no other structure of this formula, so none was compared."], "caution": "Some of these results are doubtful; see the notes after them.", "values": {"formation_energy_eV_per_atom": -0.447, "energy_above_hull_meV_per_atom": 0, "cohesive_energy_eV_per_atom": 6.1, "band_gap_eV": 0.0, "states_at_fermi_level_per_eV_per_atom": 1.22, "unenhanced_sommerfeld_coefficient_mJ_per_K2_per_mol_of_atoms": 2.89, "density_g_per_cm3": 10.64, "volume_Å3_per_atom": 18.01, "magnetic_order": "ferromagnetic", "kind_of_order_is_decided_in_this_method": false, "net_moment_μB_per_formula_unit": 0.91, "formation_energy_with_spin_orbit_eV_per_atom": -0.454, "band_gap_with_spin_orbit_eV": 0.0, "dimensions_of_bonding": 3, "is_polar": false, "nearest_neighbours_Å": {"Ti–Ir": 2.61, "Hf–Ti": 3.02}, "neighbours": {"Hf": "9 Ti (3 at 3.02 and 6 at 3.15 Å), 4 Hf (1 at 3.05 and 3 at 3.35 Å) and 3 Ir at 3.22 Å", "Ti": "2 Ir at 2.61 Å, 4 Ti (2 at 2.72 and 2 at 2.79 Å) and 6 Hf (2 at 3.02 and 4 at 3.15 Å) [icosahedron]", "Ir": "6 Ti at 2.61 Å and 6 Hf at 3.22 Å [icosahedron]"}, "lowest_mixture_of_other_formulas": [{"formula": "HfTi2", "space_group": "P6/mmm", "share_of_atoms": 0.5, "formation_energy_eV_per_atom": -0.017, "structure_is_from": "OQMD"}, {"formula": "HfTiIr", "space_group": "Pnma", "share_of_atoms": 0.5, "formation_energy_eV_per_atom": -0.833, "structure_is_by_analogy": true}], "energy_above_that_mixture_meV_per_atom": -22}, "structure": {"cell": {"a": 5.51, "c": 8.222}, "sites": [["Hf", "4f", "1/3", "2/3", 0.0643], ["Ti", "6h", 0.831, 0.662, 0.25], ["Ir", "2a", 0, 0, 0]], "relaxed_in": "r²SCAN", "before_relaxation": {"source": "a guess, made by putting other elements into another crystal's structure, and relaxing or resizing it with learned potentials", "space_group": "P6_3/mmc", "cell": {"a": 5.529, "c": 8.233}, "sites": [["Hf", "4f", "1/3", "2/3", 0.0634], ["Ti", "6h", 0.8295, 0.659, 0.25], ["Ir", "2a", 0, 0, 0]]}}, "notes_on_the_results": {"notes": ["The relaxed crystal is itself among the listed phases, one built by analogy with a form of Hf₂IrAl₃.", "The magnetic order is undecided, since the lowest states are too close to rank with confidence. DFT often gives a metal weak moments that the real one lacks, so this one's may not be real.", "Its states at the Fermi level have no value with spin–orbit coupling, since the ground state and the further runs with it and without it don't all have the same net moment, which may or may not be the coupling's doing.", "The moments vanish in a run with spin–orbit coupling, so the magnetic order that is given may exist only without it."]}, "run_times": {"relaxation_and_ground_state": ["The learned potential PET-MAD, first guess at the structure, which DFT may not use (12 atoms): 16 s on 4 vCPUs (AMD EPYC).", "r²SCAN single point, 7 runs (12 atoms): from 12 s (245 k-points, light settings) to 74 s (245 k-points, spin-polarised, light settings) on 4 vCPUs (AMD EPYC), summing to 3.4 min.", "r²SCAN single point, 10 runs (spin-polarised): from 11 s (12 atoms, 245 k-points, light settings) to 76 s (24 atoms, 120 k-points, light settings) on 16 vCPUs (AMD EPYC), summing to 6.0 min.", "r²SCAN relaxation, 2 runs (12 atoms): 9 s (486 k-points, 4 steps) and 22 s (245 k-points, spin-polarised, 6 steps) on 16 vCPUs (AMD EPYC).", "r²SCAN single point with band energies (12 atoms, 486 k-points, bands at 95 k-points, spin-polarised): 27 s on 16 vCPUs (AMD EPYC).", "r²SCAN single point with density of states (12 atoms, 108 k-points, 864-point k-mesh for the density of states, spin-polarised): 17 s on 16 vCPUs (AMD EPYC).", "r²SCAN+SOC single point with density of states, 2 runs (12 atoms, 108 k-points, 864-point k-mesh for the density of states): 68 to 76 s each on 16 vCPUs (AMD EPYC).", "r²SCAN+SOC single point with density of states (12 atoms, 108 k-points, 864-point k-mesh for the density of states): 17 min on 16 vCPUs (AMD EPYC).", "Together these used 7.3 vCPU-hours."]}}